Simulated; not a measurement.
{"property": "binding energies and charge levels of a defect pair", "host": "silicon", "formula": "Si", "space_group": "Fd-3m", "defect": "Au on a site of Si next to Ga on a site of Si", "symbol": "Au_Si–Ga_Si", "method": "The defects' values and the gaps are calculated by DFT, and not measured. The main ones are the hybrid HSE06's, with r²SCAN's beside them where those were obtained. The program is the DFT code (and for some runs version 0.2.0), a plane-wave PAW code, at 420 eV, with one mean-value k-point in each supercell. In every functional the cell is held at r²SCAN's lattice, and the host's sites and the distances between them are r²SCAN's. At each charge r²SCAN relaxed many starts in the small cell (sites, bonds made or broken, spins and random moves), and the best of those in the main cell. HSE06 then relaxed the best few at the charges that might be stable, with further starts where a carrier might settle on one atom. In the main cell the lowest states' energies add r²SCAN's change from that k-point to a 2×2×2 mesh. Charged cells have Kumagai and Oba's correction (Phys. Rev. B 89, 195205), by our own code, with the static permittivity. Band edges are the perfect crystal's in the same functional, a hybrid's from a coarse mesh plus r²SCAN's change to a fine one, and they aren't shifted to the measured gap. As a check of the size, r²SCAN's lowest structures were relaxed again in the large cell. There is no spin–orbit coupling, dispersion term or vibrational energy. Each run's spin is collinear and fixed. Open shells with no net spin were tried only on dangling bonds in a covalent crystal, or where some moments had turned over by themselves. Holes on separate anions were mostly tried only with parallel spins, so their net spin is undecided.", "known_error": "Against 60 measured levels of pairs, most of them in Si and none a deep one in an oxide, this method's HSE06 missed by 0.09 eV on average and by at most 0.42, so close levels or spins may be in the wrong order, and 14 of the 60 came out metastable or at or beyond a band's edge. Against 18 measured binding energies HSE06 missed by 0.21 eV on average and by at most 0.74, nearly always binding too strongly. Other functionals' values weren't checked against measurements. Levels in wide-gap oxides and nitrides are probably less sure, since they move with the share of exact exchange. The large cell moved about 95% of r²SCAN's levels and bindings by 0.09 eV or less, though it tends to move a layered host's further. Searching 61 defects again, with three times the random moves, found a lower state in HSE06 for 5 of them, by 0.2 to 0.5 eV, and at 7 of 183 stable charges.", "definitions": "The two parts are nearest neighbours of their kinds of site, and an interstitial lies beside its partner or on an atom beside it. A binding energy is the separate parts' energy less the pair's, so it's positive where they attract. At a fixed charge the parts share it in the cheapest way that their counted states allow, which may leave a hole (h⁺) or an electron (e⁻) to the crystal. At a given Fermi level each has its own stable charge, and electrons come and go at that level. A neutral defect is the lowest of its neutral state and its charged ones with their carriers given to the crystal, at the band's edge or self-trapped. Each charge has the lowest sites, shape and spin that were found for it, so a level may join states on unlike sites. Levels are thermodynamic. Stable charges, structures and unlabelled values are HSE06's. A level at or just beyond an edge is of a localised state, and may lie inside the real gap, above all where HSE06's is too narrow. Another functional's values are for the same charges, from its own valence band, and may lie outside its own gap. They're left out where no such state was obtained in it, or its lowest isn't counted. A state isn't counted if a carrier has over 30% of its weight spread on the far half of the atoms, so shallow, hydrogen-like levels are missing, and such a donor or acceptor shows as charged across the gap. Nor is one in which the host breaks down at an extreme charge, by joining its anions with more holes than the parts bring or by further atoms leaving their sites, though most that have a milder charge's shape do count, as do most pairs with v_O at +2. Such states weren't searched in full. A state's energy is its cell's less the perfect cell's, with its electrons exchanged at the valence band's top and no reservoir for its atoms. Its nearest atoms are in Å from its middle. An atom's moment is the spin in its share of the cell, which can be a neighbour's dangling bond's. A small v is a vacancy.", "notes_with_values_in_HSE06_unless_they_name_another_method": ["Some of these results are doubtful; see the notes after them."], "band_gap_eV": {"HSE06": 1.14, "r2SCAN": 0.77}, "binding_energies": {"at_fixed_charge": [{"reaction": "Au_Si(+1) + Ga_Si(-1) + h⁺ → Au_Si–Ga_Si(+1)", "binding_eV": {"HSE06": 1.26}}, {"reaction": "Au_Si(+1) + Ga_Si(-1) → Au_Si–Ga_Si(0)", "binding_eV": {"HSE06": 1.05, "r2SCAN": 0.88, "r2SCAN_in_the_large_cell": 0.86}}, {"reaction": "Au_Si(0) + Ga_Si(-1) → Au_Si–Ga_Si(-1)", "binding_eV": {"HSE06": 0.57, "r2SCAN": 0.45, "r2SCAN_in_the_large_cell": 0.47}}, {"reaction": "Au_Si(-1) + Ga_Si(-1) → Au_Si–Ga_Si(-2)", "binding_eV": {"HSE06": 0.16, "r2SCAN": 0.07, "r2SCAN_in_the_large_cell": 0.09}}], "by_fermi_level_in_HSE06": [{"fermi_level": "the valence band's top", "reaction": "Au_Si(+1) + Ga_Si(-1) → Au_Si–Ga_Si(+1) + e⁻", "binding_eV": {"HSE06": 1.26}}, {"fermi_level": "mid-gap", "reaction": "Au_Si(0) + Ga_Si(-1) → Au_Si–Ga_Si(0) + e⁻", "binding_eV": {"HSE06": 0.67}}, {"fermi_level": "the conduction band's bottom", "reaction": "Au_Si(-1) + Ga_Si(-1) → Au_Si–Ga_Si(-2)", "binding_eV": {"HSE06": 0.16}}], "between_neutral_defects_in_HSE06": {"binding_eV": {"HSE06": 1.24}, "with_their_carriers_in_the_crystal": ["Ga_Si(-1)"]}}, "stable_charges_in_HSE06": [1, 0, -1, -2], "charge_transition_levels": [{"transition": "(+1/0)", "above_valence_band_eV": {"HSE06": 0.2, "r2SCAN": 0.1, "r2SCAN_in_the_large_cell": 0.12}, "below_conduction_band_in_HSE06_eV": 0.94}, {"transition": "(0/-1)", "above_valence_band_eV": {"HSE06": 0.68, "r2SCAN": 0.5, "r2SCAN_in_the_large_cell": 0.49}, "below_conduction_band_in_HSE06_eV": 0.47}, {"transition": "(-1/-2)", "above_valence_band_eV": {"HSE06": 1.09, "r2SCAN": 0.9, "r2SCAN_in_the_large_cell": 0.89}, "below_conduction_band_in_HSE06_eV": 0.05}], "levels_at_or_just_beyond_an_edge_in_HSE06": [{"transition": "(+2/+1)", "above_valence_band_eV": {"HSE06": -0.1, "r2SCAN": -0.18, "r2SCAN_in_the_large_cell": -0.08}, "below_conduction_band_in_HSE06_eV": 1.24}], "parts_alone": {"Au_Si": {"stable_charges_in_HSE06": [1, 0, -1], "charge_transition_levels": [{"transition": "(+1/0)", "above_valence_band_eV": {"HSE06": 0.19, "r2SCAN": 0.08, "r2SCAN_in_the_large_cell": 0.1}, "below_conduction_band_in_HSE06_eV": 0.96}, {"transition": "(0/-1)", "above_valence_band_eV": {"HSE06": 0.68, "r2SCAN": 0.52, "r2SCAN_in_the_large_cell": 0.51}, "below_conduction_band_in_HSE06_eV": 0.46}], "levels_at_or_just_beyond_an_edge_in_HSE06": [{"transition": "(+2/+1)", "above_valence_band_eV": {"HSE06": -0.08, "r2SCAN": -0.15, "r2SCAN_in_the_large_cell": -0.1}, "below_conduction_band_in_HSE06_eV": 1.23}, {"transition": "(-1/-2)", "above_valence_band_eV": {"HSE06": 1.18, "r2SCAN": 0.94, "r2SCAN_in_the_large_cell": 0.93}, "below_conduction_band_in_HSE06_eV": -0.04}]}, "Ga_Si": {"stable_charges_in_HSE06": [-1], "charge_transition_levels": []}}, "states": [{"method": "HSE06, with r²SCAN's change to the finer mesh in its energy", "charge": 2, "stable_for_fermi_levels_eV": null, "net_spin_μB": 0, "structure": "One Au lies on a 4-fold site of Si, with 3 Si at 2.46 Å and 1 Ga at 2.64 Å. One Ga lies on a 4-fold site of Si, with 3 Si at 2.40 Å and 1 Au at 2.64 Å. Those two atoms are 2.64 Å apart.", "energy_eV": {"HSE06": -15661.278}, "of_which_Kumagai_Oba_correction_eV": 0.441}, {"method": "HSE06, with r²SCAN's change to the finer mesh in its energy", "charge": 1, "stable_for_fermi_levels_eV": [0.0, 0.2], "net_spin_μB": 1, "structure": "One Au lies on a 4-fold site of Si, with 3 Si at 2.43 to 2.45 Å and 1 Ga at 2.65 Å. One Ga lies on a 4-fold site of Si, with 3 Si at 2.38 to 2.40 Å and 1 Au at 2.65 Å. Those two atoms are 2.65 Å apart. Its largest moments, in μB, are 0.26 on Si and 0.18 on Au.", "energy_eV": {"HSE06": -15661.373}, "of_which_Kumagai_Oba_correction_eV": 0.138, "nearest_atoms": ["Au 0.78 0.78 0.74", "Ga -0.78 -0.78 -0.74", "Si -2.07 -2.06 0.80", "Si -2.05 0.78 -2.04", "Si 0.78 -2.05 -2.04", "Si 2.12 2.13 -0.78", "Si 2.05 -0.75 2.16", "Si -0.75 2.06 2.15"]}, {"method": "HSE06, with r²SCAN's change to the finer mesh in its energy", "charge": 0, "stable_for_fermi_levels_eV": [0.2, 0.68], "net_spin_μB": 2, "structure": "One Ga lies on a 4-fold site of Si, with 3 Si at 2.39 Å and 1 Au at 2.66 Å. One Au lies on a 4-fold site of Si, with 3 Si at 2.42 Å and 1 Ga at 2.66 Å. Those two atoms are 2.66 Å apart. Its largest moments, in μB, are 0.35 on Au, 0.27 on Si, 0.25 on Si and 0.25 on Si.", "energy_eV": {"HSE06": -15661.172}, "of_which_Kumagai_Oba_correction_eV": 0, "nearest_atoms": ["Ga -0.77 0.77 0.77", "Au 0.77 -0.77 -0.77", "Si -2.07 -0.75 2.07", "Si -2.07 2.07 -0.76", "Si 0.76 2.07 2.07", "Si 2.08 -2.06 0.81", "Si -0.81 -2.06 -2.08", "Si 2.07 0.80 -2.07"], "next_state_found": {"method": "HSE06, with r²SCAN's change to the finer mesh in its energy", "higher_by_eV": {"HSE06": 0.03}, "net_spin_μB": 0, "structure": "One Au lies on a 4-fold site of Si, with 3 Si at 2.37 to 2.41 Å and 1 Ga at 2.68 Å. One Ga lies on a 4-fold site of Si, with 3 Si at 2.38 to 2.40 Å and 1 Au at 2.68 Å. Those two atoms are 2.68 Å apart."}}, {"method": "HSE06, with r²SCAN's change to the finer mesh in its energy", "charge": -1, "stable_for_fermi_levels_eV": [0.68, 1.09], "net_spin_μB": 1, "structure": "One Au lies on a 4-fold site of Si, with 3 Si at 2.36 to 2.39 Å and 1 Ga at 2.65 Å. One Ga lies on a 4-fold site of Si, with 3 Si at 2.38 to 2.39 Å and 1 Au at 2.65 Å. Those two atoms are 2.65 Å apart. Its largest moments, in μB, are 0.19 on Au, 0.19 on Si and 0.19 on Si.", "energy_eV": {"HSE06": -15660.496}, "of_which_Kumagai_Oba_correction_eV": 0.048, "nearest_atoms": ["Au -0.79 0.72 0.79", "Ga 0.79 -0.72 -0.79", "Si -2.02 -0.87 2.03", "Si 2.11 0.75 -2.11", "Si -1.92 2.08 -0.83", "Si 2.10 -2.06 0.71", "Si -0.71 -2.06 -2.10", "Si 0.83 2.08 1.92"]}, {"method": "HSE06, with r²SCAN's change to the finer mesh in its energy", "charge": -2, "stable_for_fermi_levels_eV": [1.09, 1.14], "net_spin_μB": 0, "structure": "One Au lies on a 4-fold site of Si, with 3 Si at 2.36 Å and 1 Ga at 2.62 Å. One Ga lies on a 4-fold site of Si, with 3 Si at 2.39 to 2.40 Å and 1 Au at 2.62 Å. Those two atoms are 2.62 Å apart.", "energy_eV": {"HSE06": -15659.406}, "of_which_Kumagai_Oba_correction_eV": 0.291, "nearest_atoms": ["Au -0.76 0.75 0.76", "Ga 0.76 -0.75 -0.76", "Si 0.89 1.93 1.96", "Si -1.96 1.93 -0.89", "Si -1.97 -0.87 1.97", "Si 2.11 0.68 -2.11", "Si 2.10 -2.10 0.70", "Si -0.70 -2.10 -2.10"]}], "search": {"charges_tried": [-6, -5, -4, -3, -2, -1, 0, 1, 2, 3, 4], "r2SCAN_relaxations_in_the_small_cell": 381, "r2SCAN_relaxations_in_the_main_cell": 16, "HSE06_relaxations": 7}, "host_crystal": {"lattice": "relaxed in r²SCAN", "primitive_cell_Å": ["0.0000 2.7221 -2.7221", "-2.7221 -2.7221 0.0000", "0.0000 2.7221 2.7221"], "atoms_Å": ["Si -2.0415 0.6805 -2.0416", "Si -0.6805 2.0416 2.0416"], "static_permittivity_in_r2SCAN_xx_yy_zz": [11.7, 11.7, 11.7], "supercells": {"small": {"atoms": 64, "nearest_image_Å": 10.9}, "main": {"atoms": 216, "nearest_image_Å": 16.3, "matrix": [[-3, -6, -3], [-3, 0, 3], [-3, 0, -3]], "k_point": [0.23, -0.23, -0.25]}, "large": {"atoms": 512, "nearest_image_Å": 21.8}}}, "notes_on_the_results": {"notes_with_values_in_HSE06_unless_they_name_another_method": ["Au_Si–Ga_Si(0) has another spin within 0.1 eV, so its spin is undecided.", "Au_Si(+1) has another spin within 0.1 eV, so its spin is undecided.", "Au_Si(0) has another spin within 0.1 eV, so its spin is undecided.", "Au_Si(-1) has another spin within 0.1 eV, so its spin is undecided."]}, "run_times": ["search of many r²SCAN relaxations, four at a time, in the small cell, 16 runs (64 atoms): 306 to 1,202 s each on 16 vCPUs (AMD EPYC).", "r²SCAN relaxation, in the main cell, 17 runs: 70 to 288 s each on 8 vCPUs (AMD EPYC).", "HSE06 band edges, in the primitive cell (2 atoms): 7 s on 32 vCPUs (AMD EPYC).", "r²SCAN band edges, in the primitive cell, 2 runs (2 atoms): 6 to 14 s each on 32 vCPUs (AMD EPYC).", "HSE06 relaxation, in the main cell, 8 runs: 7 to 152 s each on one H100.", "r²SCAN single point, in the main cell on 2×2×2 k-points, 13 runs: 87 to 293 s each on 16 vCPUs (AMD EPYC).", "r²SCAN single point, in the main cell, 6 runs: 85 to 171 s each on 8 vCPUs (AMD EPYC).", "r²SCAN relaxation, in the large cell: 113 s on 32 vCPUs (AMD EPYC).", "r²SCAN relaxation, in the large cell, 5 runs: 10 to 17 s each on one H100."]}